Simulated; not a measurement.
{"formula": "ScSe", "space_group": "Cmcm", "property": "electric field gradients and quadrupole couplings", "method": {"name": "r²SCAN+rVV10", "program": "dft", "known_error": "In our tests on 74 crystals, 83 quadrupole couplings of various elements lay typically 10% from the measured ones, and within 25% four times in five, though small ones can be far off."}, "notes": ["The gradients are for atoms at rest. Vzz is the tensor's principal value of largest size. A coupling is the size of eQVzz/h, for the isotope's tabulated quadrupole moment Q (Stone, IAEA, INDC(NDS)-0833, 2021)."], "caution": "Some of these results are doubtful; see the notes after them.", "values": {"sites": {"Sc": {"Vzz_1e21_V_per_m2": 2.44, "asymmetry": 0.02, "Vzz_axis": "along b (towards a neighbouring Se)", "isotope": "45Sc", "quadrupole_coupling_size_MHz": 13.0, "highest_NQR_line_MHz": 2.78}, "Se": {"Vzz_1e21_V_per_m2": 4.48, "asymmetry": 0.27}}}, "structure": {"cell": {"a": 3.702, "b": 13.07, "c": 3.707}, "sites": [["Sc", "4c", 0, 0.1692, 0.25], ["Se", "4c", 0, 0.3773, 0.25]], "relaxed_in": "r²SCAN+rVV10", "starting_structure": "a calculated one from the Alexandria database"}, "ground_state": {"method": "r²SCAN+rVV10", "program": "dft", "energy_above_hull_meV_per_atom": 140, "magnetic_order": "none"}, "notes_on_the_results": {"notes": ["At Se, a coarser mesh of k-points may change the gradient by up to a quarter, or by 0.04 × 10²¹ V/m² where it is small.", "The remaining notes are on the crystal's structure and ground state.", "The crystal lies 140 meV per atom above another structure of this formula, one built by analogy with a form of ScTe, in space group P6_3/mmc.", "Another structure of this formula, a measured one (COD 1537916) in space group Fm-3m, lies 107 meV per atom below the crystal."]}, "run_times": {"this_property": ["r²SCAN+rVV10 single point with electric field gradients, 2 runs (4 atoms): 17 s (4,608 k-points) and 37 s (10,800 k-points) on 16 vCPUs (Intel Xeon)."]}}